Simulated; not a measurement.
{"formula": "RbNbOBr4", "space_group": "C2", "property": "one free layer's structure and bands, and the energy to peel it off the crystal", "method": {"name": "r²SCAN+rVV10, with HSE06 for the gap that is marked so", "program": "dft", "known_error": "In our tests its exfoliation energies lay within the wide scatter of measurements for three crystals and 35% under the one measurement for a fourth, the gaps of 11 monolayers were on average a fifth narrower than tunnelling spectra give on a substrate (which itself narrows them), and the ionisation energies of three dichalcogenides were within 0.15 eV of the usual values on a substrate, so that with the narrow gaps their affinities came out 0.4 to 0.6 eV too large, while wide-gap BN's ionisation energy was 1.5 eV too small. Those tests were all without HSE06."}, "notes": ["X lies along the layer's a, and Y along its b.", "The layer's values leave out spin–orbit coupling.", "The shortest contact between the crystal's layers is Br–Br.", "The layer was relaxed with about 14 Å of vacuum between its images, keeping its symmetry, and wasn't tested for distortions or unstable vibrations. Its cell is converged to about 0.3% by its stress, with any steps made between relaxations in fixed cells.", "The space group and the ground state are the bulk crystal's, as are the sizes of the errors in the later notes, though their warnings about the method hold for the layer too.", "The remaining notes are on the crystal's structure and ground state.", "The gap of a halide in r²SCAN+rVV10 is typically 25 to 35% too narrow, by our tests."], "caution": "Some of these results are doubtful; see the notes after them.", "structure": {"free_layer": {"layer_group_in_its_standard_setting": "pm2m", "cell": {"a": 4.031, "b": 7.813, "gamma": 90.0}, "columns": ["element", "x", "y", "height_Å"], "atoms": [["Rb", 0.0011, 0.0, 0.0], ["Nb", 0.4343, 0.5, 0.0], ["O", 0.999, 0.5, 0.0], ["Br", 0.5059, 0.2721, -1.812], ["Br", 0.5059, 0.7279, -1.812], ["Br", 0.5059, 0.2721, 1.812], ["Br", 0.5059, 0.7279, 1.812]], "relaxed_in": "r²SCAN+rVV10"}, "bulk_crystal": {"cell": {"a": 13.089, "b": 4.034, "c": 7.834, "beta": 108.17}, "sites": [["Rb", "2a", 0, 0, 0], ["Nb", "2b", 0, 0.568, 0.5], ["O", "2b", 0, 0.0032, 0.5], ["Br", "4c", 0.142, 0.4947, 0.343], ["Br", "4c", 0.148, 0.4964, 0.8026]], "relaxed_in": "r²SCAN+rVV10", "starting_structure": "a calculated one, made by putting other elements into a structure from the Materials Project or the Crystallography Open Database and relaxing it with the learned potential PET-OMat"}}, "values": {"exfoliation_energy_meV_per_Å2": 13.8, "exfoliation_energy_meV_per_atom": 62, "layer_band_gap_eV": 2.14, "layer_gap_is_direct": null, "layer_least_direct_gap_eV": 2.19, "layer_least_direct_gap_at": "Γ", "layer_band_gap_hse06_eV": 2.88, "layer_ionisation_energy_eV": 7.43, "layer_electron_affinity_eV": 5.29, "layer_magnetic_order": "none", "layer_thickness_between_outermost_nuclei_Å": 3.62, "layer_strain_when_freed_percent": {"least": -0.3, "greatest": -0.1}, "layer_spacing_in_the_crystal_Å": 6.22, "shortest_contact_between_layers_Å": 3.71}, "ground_state": {"method": "r²SCAN+rVV10", "program": "dft", "energy_above_hull_meV_per_atom": 2, "magnetic_order": "none"}, "notes_on_the_results": {"notes": ["The layer's gap comes out indirect, with its valence top at X and its conduction bottom at Γ, but by under 0.1 eV, too little for the method to settle.", "In HSE06, by the DFT code, at the same positions and without spin–orbit coupling, the layer's gap is 2.88 eV, direct or nearly so. The crystal's gap in HSE06 is 2.87 eV."]}, "run_times": {"this_property": ["r²SCAN+rVV10 single point, 7 runs (7 atoms): from 7 s (18 k-points, cell with vacuum) to 25 s (90 k-points) on 4 vCPUs, summing to 92 s.", "r²SCAN+rVV10 relaxation in a fixed cell, 4 runs (7 atoms, 18 k-points, cell with vacuum): from 9 s (6 steps) to 19 s (5 steps) on 4 vCPUs, summing to 61 s.", "r²SCAN+rVV10 single point (7 atoms, 18 k-points, cell with vacuum): 17 s on 4 vCPUs (Intel Xeon).", "r²SCAN+rVV10 single point with band energies (7 atoms, 18 k-points, bands at 42 k-points, cell with vacuum): 15 s on 16 vCPUs (Intel Xeon).", "r²SCAN+rVV10 single point with band energies, 2 runs (7 atoms, 18 k-points, cell with vacuum): 17 s (bands at 12 k-points) and 25 s (bands at 28 k-points) on 4 vCPUs (Intel Xeon).", "HSE06 single point with band energies (7 atoms, 24 k-points, bands at 3 k-points, cell with vacuum): 14 s on 32 vCPUs (AMD EPYC).", "HSE06 single point with band energies (7 atoms, 60 k-points, bands at 4 k-points): 11 s on 16 vCPUs (Intel Xeon).", "Together these used 29 vCPU-minutes."]}}